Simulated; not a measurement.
{"formula": "YScIrCu", "space_group": "F-43m", "property": "plasma frequency and Fermi velocity", "method": {"name": "r²SCAN", "program": "The DFT code and BoltzTraP2 26.3.1", "known_error": "In our tests on 28 metals, its plasma frequencies missed the measured ones by 13% in the median and were mostly too high, most of all in the magnets Fe and FeSn, at 1.7 and 2.6 times the measured."}, "notes": ["BoltzTraP2 interpolated the bands from 104 irreducible k-points. The sums over the Fermi surface are at 300 K, without spin–orbit coupling. The plasma frequency is Drude's, unscreened. All electrons are taken to have one mean free path λ, which isn't calculated. Correlations that make electrons heavier are left out."], "structure": {"cell": {"a": 6.667}, "sites": [["Y", "4a", 0, 0, 0], ["Sc", "4b", 0.5, 0.5, 0.5], ["Ir", "4c", 0.25, 0.25, 0.25], ["Cu", "4d", 0.75, 0.75, 0.75]], "relaxed_in": "r²SCAN", "starting_structure": "a calculated one from the Alexandria database"}, "values": {"plasma_frequency_eV": 4.96, "rms_fermi_velocity_1e5_m_per_s": 5.52, "resistivity_times_mean_free_path_1e-16_ohm_m2": 11.3}, "ground_state": {"method": "r²SCAN", "program": "dft", "energy_above_hull_meV_per_atom": 58, "magnetic_order": "none"}, "notes_on_the_results": {"notes": ["On their own k-mesh, these sums have 0.57 states per eV and atom at the Fermi level."]}, "run_times": {"this_property": ["r²SCAN single point with band energies, 3 runs (4 atoms, 9×9×9 k-mesh): from 8 s (bands at 45 k-points) to 19 s (bands at 320 k-points) on 4 vCPUs (AMD EPYC), summing to 35 s.", "BoltzTraP2, band interpolation and Boltzmann transport, 2 runs (4 atoms, 2 bands): 8 s (45 irreducible k-points) and 9 s (104 irreducible k-points) on 4 vCPUs (AMD EPYC).", "Together these used 3.5 vCPU-minutes."]}}